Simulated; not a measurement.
{"formula": "CaPd2As2", "space_group": "I4/mmm", "property": "surface energy and work function", "of": {"face": "(1 0 3)", "termination": "Pd, with As at 0.29 Å beneath it as cut"}, "method": {"name": "r²SCAN on a slab", "program": "dft", "known_error": "In our r²SCAN tests, work functions were 0.2 eV too low on average and up to 0.7 (37 faces of 16 crystals), and five elements' mean surface energies within 21% of measurement; compounds' are untested."}, "notes": ["The surface stress is rough: in our test on one face of a metal, it went from 0.8 to 1.9 N/m with the mesh and the thickness.", "The cut breaks 11.3 Ca–As (3.28 Å), 5.7 Pd–As (2.53 Å), 5.7 Pd–Pd (3.04 Å) and 2.8 As–As (2.45 Å) bonds per nm², for the two new faces together.", "The slab is bare and stoichiometric. A learned potential (PET-OMat) chose its cut and starting positions, from which r²SCAN relaxed it, with its middle held. A reconstruction may have been missed, and no other thickness was tried."], "caution": "Some of these results are doubtful; see the notes after them.", "structure": {"cell": {"a": 4.298, "c": 10.241}, "sites": [["Ca", "2a", 0, 0, 0], ["Pd", "4d", 0, 0.5, 0.25], ["As", "4e", 0, 0, 0.3804]], "relaxed_in": "r²SCAN", "starting_structure": "a calculated one from the Materials Project", "slab": {"atoms": 30, "thickness_A": 16.0, "surface_cell": {"a": 4.3, "b": 8.51, "gamma": 104.6}}}, "values": {"surface_energy_J_per_m2": 0.62, "work_function_eV": 4.05, "tensile_surface_stress_averaged_over_directions_N_per_m": 1.0, "outer_atoms_move_out_from_slab_middle_A": {"Pd": -0.47}}, "ground_state": {"method": "r²SCAN", "program": "dft", "energy_above_hull_meV_per_atom": 15, "magnetic_order": "none"}, "notes_on_the_results": {"notes": ["Relaxed in a learned potential, the crystal itself gains a little by distorting, which may have lowered this surface energy by up to 0.03 J/m²."]}, "run_times": {"this_property": ["The learned potential PET-OMat, first guess at the structure, which DFT may not use (5 atoms): 8 s on 4 vCPUs (Intel Xeon).", "The learned potential PET-OMat, screening and relaxations of candidate slabs, 3 runs (at most 112 atoms): from 55 s (1 face) to 3.0 min (13 faces) on 16 vCPUs, summing to 4.9 min.", "r²SCAN relaxation in a fixed cell (30 atoms, 45 k-points, cell with vacuum, 7 steps): 66 s on 16 vCPUs (AMD EPYC).", "r²SCAN single point (30 atoms, 91 k-points, cell with vacuum): 49 s on 16 vCPUs (AMD EPYC).", "r²SCAN single point (5 atoms, 2,275 k-points): 55 s on 4 vCPUs (AMD EPYC 9R45).", "r²SCAN relaxation in a fixed cell, 4 runs (cell with vacuum): from 30 s (15 atoms, 81 k-points, 5 steps) to 1.8 min (40 atoms, 35 k-points, 5 steps) on 16 vCPUs (AMD EPYC), summing to 4.2 min.", "r²SCAN single point, 3 runs: from 19 s (5 atoms, 13×13×13 k-mesh) to 62 s (15 atoms, 169 k-points, cell with vacuum) on 4 vCPUs (AMD EPYC), summing to 2.3 min.", "r²SCAN single point, 5 runs: from 30 s (10 atoms, 1,183 k-points) to 1.7 min (40 atoms, 70 k-points, cell with vacuum) on 16 vCPUs (AMD EPYC), summing to 4.9 min.", "Together these used 4.5 vCPU-hours.", "These runs were for 5 cuts of its faces together."]}}